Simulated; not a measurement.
{"formula": "Ta8VC4S8", "space_group": "R-3m", "property": "magnetic ground state among collinear orders", "method": {"name": "r²SCAN", "program": "dft", "known_error": "On metals of V to Ni other than oxides and halides in our tests, it told rightly whether a magnet has a net moment or is an antiferromagnet in 82 of 96, made strong magnets' net moments 14% too large on average, and gave moments to 13 of 22 that have no magnetic order. Its competing phases and elements may have used any of our builds. Put on one zero, their energies agreed within 0.13 meV per atom in nine of ten, but about one magnetic run in fifty ended in another state."}, "notes": ["The moments are spins alone, and a site's is that within a sphere whose radius is about 0.4 of its atom's shortest bond.", "The values with spin–orbit coupling rest on a further run, with no atom moved and the spins started along c. All the others leave it out.", "Plain r²SCAN's moments in the antiferromagnetic metals that we tested were about right where the measured ones are large, but 1 to 2 μB too high where those are about 2 μB or less. Plain r²SCAN also gives moments, small or large, to many metals that have no magnetic order."], "caution": "Some of these results are doubtful; see the notes after them.", "structure": {"cell": {"a": 6.623, "c": 25.902}, "sites": [["Ta", "6c", 0, 0, 0.1226], ["Ta", "18h", 0.1615, 0.8385, 0.2109], ["V", "3a", 0, 0, 0], ["C", "3b", 0, 0, 0.5], ["C", "9d", 0.5, 0, 0.5], ["S", "6c", 0, 0, 0.2742], ["S", "18h", 0.1658, 0.8342, 0.6069]], "relaxed_in": "r²SCAN", "starting_structure": "a calculated one from the Materials Project"}, "values": {"magnetic_order": "antiferromagnetic", "kind_of_order_is_decided_in_this_method": true, "net_moment_μB_per_formula_unit": 0.0, "site_moments_μB": {"V": [2.17, -2.17]}, "with_spin_orbit": {"sizes_of_spin_moments_μB": {"V": 2.19}}, "without_it_on_the_same_k_points": {"sizes_of_spin_moments_μB": {"V": 2.19}}, "list_of_orders": [{"order": "the ground state's order (spins opposed in 2/3 of the V–V pairs at 6.62 Å and 1/3 at 9.44 Å)", "energy_meV_per_magnetic_atom": -13.0}, {"order": "spins opposed in 2/3 of the V–V pairs at 6.62 Å and 2/3 at 9.44 Å", "energy_meV_per_magnetic_atom": -8.2}, {"order": "parallel spins", "energy_meV_per_magnetic_atom": 0}, {"order": "spins opposed in none of the V–V pairs at 6.62 Å and all at 9.44 Å", "energy_meV_per_magnetic_atom": 13.0}]}, "ground_state": {"method": "r²SCAN", "program": "dft", "energy_above_hull_meV_per_atom": 9}, "notes_on_the_results": {"notes": ["By their coarse meshes of k-points, the list's energies can be several meV off.", "Spins are opposed in 2/3 of the V–V pairs at 6.62 Å and in 1/3 at 9.44 Å. The spins form alternating (101) layers, 5.6 Å apart. With its spins parallel, the net moment is 2.75 μB per formula unit, which counts the spin outside the spheres too.", "This is the lowest state found from five collinear starts. The list's distances and energies, per V, are from rougher runs with fewer k-points, on the structure relaxed from parallel spins. With the full k-points, and relaxed only where that promised a gain, this state lies 6.3 meV per V below parallel spins. Relaxing this order promised next to no gain, so its structure is the one to which the parallel start relaxed. The list leaves out the state without moments, which lies at +1374."]}}